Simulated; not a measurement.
{"formula": "Nb2MnPd", "space_group": "P4/mmm", "property": "magnetic ordering temperature, exchange couplings and magnons", "method": {"name": "r²SCAN linear response, with a classical Monte Carlo", "program": "The DFT code and UppASD 6.0.2"}, "notes": ["The spins are turned slightly, with all the electrons free to relax, and the energy is mapped on E = −Σ J e·e over pairs of unit vectors, so a positive J favours parallel spins.", "The Curie–Weiss temperature is much rougher than an ordering temperature, and can have the wrong sign where couplings compete.", "A coupling's neighbours are the number of such pairs that an atom of its first site has, on average.", "The remaining notes are on the crystal's structure and ground state.", "r²SCAN can give a metal moments that are too large, or that the real one lacks, and can choose the wrong order."], "caution": "Some of these results are doubtful; see the notes after them.", "structure": {"cell": {"a": 2.829, "c": 8.057}, "sites": [["Nb", "2g", 0, 0, 0.2449], ["Mn", "1c", 0.5, 0.5, 0], ["Pd", "1d", 0.5, 0.5, 0.5]], "relaxed_in": "r²SCAN", "starting_structure": "a calculated one from the Alexandria database"}, "values": {"neel_temperature_K": 704, "mean_field_temperature_K": 892, "curie_weiss_temperature_K": 864, "model_keeps_the_order": true, "magnon_bandwidth_meV": 216, "fastest_magnon_speed_km_per_s": null, "mean_spins_with_what_they_induce_μB": {"Mn": 3.24}, "chief_couplings": [{"pair": "Mn–Mn", "distance_Å": 2.83, "neighbours": 4, "spins": "parallel", "J_meV": 2.0}, {"pair": "Mn–Mn", "distance_Å": 4.0, "neighbours": 4, "spins": "parallel", "J_meV": 15.9}, {"pair": "Mn–Mn", "distance_Å": 5.66, "neighbours": 4, "spins": "parallel", "J_meV": 30.0}, {"pair": "Mn–Mn", "distance_Å": 6.33, "neighbours": 8, "spins": "parallel", "J_meV": 4.3}, {"pair": "Mn–Mn", "distance_Å": 8.95, "neighbours": 8, "spins": "parallel", "J_meV": -0.5}, {"pair": "Mn–Mn", "distance_Å": 10.24, "neighbours": 16, "spins": "opposed", "J_meV": -0.32}]}, "ground_state": {"method": "r²SCAN", "program": "dft", "energy_above_hull_meV_per_atom": 129, "magnetic_order": "antiferromagnetic"}, "notes_on_the_results": {"notes": ["In this calculation it is a metal. The moment on Nb (0.10 μB) counts as induced, and not as a spin. Induced moments are by Hirshfeld's partitioning.", "All of one atom's couplings add up to: Mn +231 meV. In such a sum each counts as positive where it favours this order. The model fades them out between 12 and 24 Å, and each sum is of the faded ones, though the chief couplings are given whole. In the model, parallel spins lie 3.6 meV per spin above this order, with the structure held.", "In the model this order is stable against every small turn, so no spiral, canting or other order lies lower. But the DFT code, with all the couplings that its k-mesh gives and none faded out, warned that the order is unstable. So it is doubtful that the order holds, though the model keeps it.", "The magnons are from linear spin-wave theory without anisotropy. The long waves' speed in the slowest direction couldn't be settled. The higher magnons would be broadened by the electrons' spin flips.", "The response is on a k-mesh of 867 points, with a smearing of 0.1 eV.", "A metal's distant couplings converge slowly. In our test on 142 metals of up to 16 atoms, by the force theorem, a k-mesh 1.5 times as fine, with the couplings faded out by 36 Å, changed the mean-field temperature by a median 1%. It changed those stiffnesses and magnon speeds that we would give as values by a median 3%, and one in ten by over 14%, and it reversed the order's stability against small turns in 9 of the metals.", "With all its spins parallel, the crystal lies 12 meV per spin above this order in r²SCAN, which is far more than in the model. The long magnons' speed rests on that energy, so the model's, 11 km/s, isn't given as a value."]}, "run_times": {"this_property": ["r²SCAN single point (8 atoms, 128 k-points, spin-polarised, light settings): 16 s on 4 vCPUs (Intel Xeon).", "r²SCAN single point with exchange couplings (8 atoms, 867 k-points, spin-polarised): 3.0 min on 8 vCPUs (Intel Xeon).", "UppASD, classical Heisenberg Monte Carlo temperature scan with the model's ground state and spin waves (2 spins and 848 couplings per cell, supercells of some thousands of spins): 12 min on 2 vCPUs (AMD EPYC).", "Together these used 49 vCPU-minutes."]}}